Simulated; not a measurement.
{"formula": "RbTl3F6", "space_group": "P2_1/c", "property": "relaxed structure and formation energy", "method": {"name": "r²SCAN", "program": "our DFT code", "known_error": "On oxides and halides in our tests, it missed measured formation enthalpies by 0.07 eV per atom and volumes by 1% on average. Its competing phases and elements may have used any of our builds. Put on one zero, their energies agreed within 0.13 meV per atom in nine of ten, but about one magnetic run in fifty ended in another state."}, "notes": ["A learned potential took the relaxation's first steps, and DFT finished it. No distortion of lower symmetry was looked for, except any that an order of spins or orbitals brings, so the crystal may be unstable against one.", "The values with spin–orbit coupling rest on a further run, with no atom moved. All the others leave it out. In our tests on six compounds, our DFT code and VASP differed by 0.01 eV per atom on average in the coupling's effect on the formation energy.", "The hull is built from a list of measured and predicted phases of these elements, in the same method. Most of those were relaxed by a learned potential and then loosely by DFT, which in a few left the potential's cell as it was.", "Without spin–orbit coupling, which lowers free atoms of Tl, Pb, Bi and Po, the cohesive energy is too high.", "A label such as Tl1 counts that element's sites, in the structure's order.", "The formation energy is relative to bcc Rb, hcp Tl and F₂ molecules.", "The gap of a halide in r²SCAN is typically 25 to 35% too narrow, by our tests."], "values": {"formation_energy_eV_per_atom": -2.2, "energy_above_hull_meV_per_atom": 8, "cohesive_energy_eV_per_atom": 3.43, "band_gap_eV": 3.42, "gap_is_direct": false, "least_direct_gap_eV": 3.44, "density_g_per_cm3": 6.58, "volume_Å3_per_atom": 20.5, "magnetic_order": "none", "formation_energy_with_spin_orbit_eV_per_atom": -2.148, "band_gap_with_spin_orbit_eV": 3.39, "least_direct_gap_with_spin_orbit_eV": 3.41, "dimensions_of_bonding": 3, "is_polar": false, "nearest_neighbours_Å": {"Tl–F": 2.17, "Rb–F": 2.75}, "neighbours": {"Rb": "6 F (2 at 2.75, 2 at 2.77 and 2 at 2.84 Å) [RbF₆ octahedron, angles 76 to 104°]", "Tl1": "6 F (2 at 2.17, 2 at 2.18 and 2 at 2.19 Å) [TlF₆ octahedron, angles 85 to 95°]", "Tl2": "6 F at 2.71 to 2.92 Å", "F1": "3 Tl (1 at 2.19, 1 at 2.71 and 1 at 2.72 Å) and 1 Rb at 2.75 Å", "F2": "3 Tl (1 at 2.17, 1 at 2.78 and 1 at 2.92 Å) and 1 Rb at 2.84 Å", "F3": "3 Tl (1 at 2.18, 1 at 2.74 and 1 at 2.77 Å) and 1 Rb at 2.77 Å"}, "shortest_distances_of_other_pairs_Å": {"Tl–Tl": 3.77, "Rb–Tl": 3.86}, "lowest_mixture_of_other_formulas": [{"formula": "Tl3F5", "space_group": "Pnma", "share_of_atoms": 0.4, "formation_energy_eV_per_atom": -2.007, "structure_is_from": "Alexandria"}, {"formula": "Rb2TlF5", "space_group": "Pnma", "share_of_atoms": 0.4, "formation_energy_eV_per_atom": -2.572, "structure_is_from": "Alexandria"}, {"formula": "TlF", "space_group": "Pbcm", "share_of_atoms": 0.2, "formation_energy_eV_per_atom": -1.882, "structure_is_from": "the Materials Project"}], "energy_above_that_mixture_meV_per_atom": 8}, "structure": {"cell": {"a": 6.243, "b": 7.052, "c": 11.158, "beta": 123.44}, "sites": [["Rb", "2a", 0, 0, 0], ["Tl", "2d", 0.5, 0, 0.5], ["Tl", "4e", 0.2199, 0.0453, 0.7317], ["F", "4e", 0.1797, 0.1509, 0.4859], ["F", "4e", 0.242, 0.7413, 0.9163], ["F", "4e", 0.3807, 0.0809, 0.283]], "relaxed_in": "r²SCAN", "before_relaxation": {"source": "a calculated one from the Alexandria database", "space_group": "P2_1/c", "cell": {"a": 6.464, "b": 7.053, "c": 11.387, "beta": 123.78}, "sites": [["Rb", "2a", 0, 0, 0], ["Tl", "2d", 0.5, 0, 0.5], ["Tl", "4e", 0.2229, 0.0419, 0.7324], ["F", "4e", 0.1795, 0.1558, 0.4752], ["F", "4e", 0.2518, 0.7497, 0.9165], ["F", "4e", 0.392, 0.0773, 0.2838]]}}, "notes_on_the_results": {"notes": ["Through its 6 F, Tl1 shares edges with 4 Tl, and corners with 4 Tl (Tl–F–Tl 110 to 128°). Through its 6 F, Tl2 shares edges with 3 Tl, and corners with 6 Tl (Tl–F–Tl 108 to 128°). That count leaves out Rb.", "Learned potentials relaxed some other structures of this formula and put them higher, and DFT didn't calculate them. The nearest is in space group Fm-3m, and is estimated to lie about 85 meV per atom higher.", "The relaxed crystal is itself among the listed phases, one from Alexandria.", "No moments survive from a start with parallel spins.", "The band gap is indirect, from a point near k = (0.02, 0, −0.26) to the zone-boundary point k = (0.5, 0.5, −0.5). The least direct gap lies at Γ. Here k is in the reciprocal axes of the conventional cell."]}, "run_times": {"relaxation_and_ground_state": ["The learned potential PET-MAD, first guess at the structure, which DFT may not use (20 atoms): 10 s on 4 vCPUs (Intel Xeon).", "Our DFT code, r²SCAN single point, 2 runs (20 atoms): 12 s (24 k-points, spin-polarised) and 35 s (96 k-points) on 4 vCPUs (Intel Xeon).", "Our DFT code, r²SCAN relaxation (20 atoms, 24 k-points, 9 steps): 38 s on 4 vCPUs (Intel Xeon 6975P-C).", "Our DFT code, r²SCAN single point with band energies, 2 runs (20 atoms, 24 k-points): 9 s (bands at 33 k-points) and 11 s (bands at 79 k-points) on 16 vCPUs (Intel Xeon).", "Our DFT code, r²SCAN single point with band energies, 2 runs (20 atoms, 24 k-points, bands at 10 k-points): 10 to 17 s each on 4 vCPUs (Intel Xeon).", "Our DFT code, r²SCAN single point (20 atoms, 24 k-points): 12 s on 4 vCPUs (Intel Xeon).", "Our DFT code, r²SCAN+SOC single point with band energies (20 atoms, 24 k-points, bands at 14 k-points): 27 s on 16 vCPUs (Intel Xeon).", "Together these used 21 vCPU-minutes."]}}